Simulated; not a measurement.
{"formula": "Sr2PdIrO6", "space_group": "C2/m", "property": "surface energy and band edges", "of": {"face": "(3 1 -1)", "termination": "O, with O at 0.25 Å, O at 0.51 Å and Sr2PdIr at 0.95 Å beneath it as cut"}, "method": {"name": "r²SCAN on a slab, with HSE06 for the band edges that are marked so", "program": "dft", "known_error": "Magnets with a gap are untested, and on ten faces of other crystals ionisation energies were on average 0.8 eV too low in r²SCAN and 0.4 eV off in HSE06, and up to 1.7 and 1.1 too low."}, "notes": ["The slab was started in the crystal's magnetic order, and no other was tried at the face.", "The band edges are the crystal's own, and leave out the face's states in the gap.", "The moments are sizes, for each element's outermost atoms, however deep those lie. Each is within a sphere whose radius is about 0.4 of its atom's shortest bond, so a change in that bond at the face changes the value by that alone.", "The cut breaks 12.4 Sr–O (2.53 to 2.95 Å) and 4.1 Ir–O (1.96 Å) bonds per nm², for the two new faces together.", "The slab's atoms weren't shaken in DFT, so any distortion that orders the orbitals at the face may have been missed. In our tests with a U on six faces whose ions have a choice of orbitals, shaking lowered two surface energies, by 12 and 23%.", "The slab is bare and stoichiometric. A learned potential (PET-OMat) chose its cut and starting positions, from which r²SCAN relaxed it, with its middle held. A reconstruction may have been missed.", "The remaining notes are on the crystal's structure and ground state.", "With spin–orbit coupling a gap in r²SCAN is usually too narrow, so it needn't be nearer the real one than the gap without.", "The magnetic orders were compared without spin–orbit coupling, which is strong on Ir, and can change which is lowest.", "r²SCAN can choose the wrong magnetic order, or give one to a crystal that really has none."], "caution": "The crystal's structure or ground state is in some doubt; see the notes after the results.", "structure": {"cell": {"a": 10.557, "b": 5.388, "c": 5.042, "beta": 109.39}, "sites": [["Sr", "4i", 0.2284, 0, 0.7118], ["Pd", "2a", 0, 0, 0], ["Ir", "2d", 0, 0.5, 0.5], ["O", "4i", 0.326, 0, 0.2273], ["O", "8j", 0.0723, 0.2485, 0.3083]], "relaxed_in": "r²SCAN", "starting_structure": "a calculated one from the Alexandria database", "slab": {"atoms": 120, "thickness_A": 16.8, "surface_cell": {"a": 6.55, "b": 14.76, "gamma": 92.5}}}, "values": {"surface_energy_J_per_m2": 1.0, "ionisation_energy_eV": 5.16, "electron_affinity_eV": 4.62, "ionisation_energy_hse06_eV": 6.22, "electron_affinity_hse06_eV": 4.49, "gap_at_face_eV": 0.31, "filled_surface_states_above_valence_top_eV": 0.24, "tensile_surface_stress_averaged_over_directions_N_per_m": 0.4, "outer_atoms_move_out_from_slab_middle_A": {"O": -0.12}, "moment_within_spheres_of_topmost_atoms_μB": {"O": 0.11, "Ir": 0.89}, "their_moment_within_spheres_in_the_crystal_μB": {"O": 0.11, "Ir": 1.03}}, "ground_state": {"method": "r²SCAN", "program": "dft", "energy_above_hull_meV_per_atom": 29, "magnetic_order": "antiferromagnetic"}, "notes_on_the_results": {"notes": ["The values leave out spin–orbit coupling, which takes the crystal's gap from 0.54 to 0.41 eV, and can move both band edges.", "The remaining notes are on the crystal's structure and ground state.", "Without a U, the gap in r²SCAN of a compound with moments on an open d shell can be several times too narrow."]}, "run_times": {"this_property": ["The learned potential PET-OMat, first guess at the structure, which DFT may not use (20 atoms): 16 s on 4 vCPUs (AMD EPYC).", "The learned potential PET-OMat, screening and relaxations of candidate slabs, 4 runs: from 73 s (at most 96 atoms, 1 face) to 7.8 min (at most 96 atoms, 11 faces) on 16 vCPUs (AMD EPYC), summing to 18 min.", "r²SCAN relaxation in a fixed cell, 12 runs (spin-polarised, cell with vacuum): from 80 s (60 atoms, 15 k-points, 6 steps) to 8.6 min (100 atoms, 28 k-points, 6 steps) on 16 vCPUs, summing to 46 min.", "r²SCAN single point, 21 runs (spin-polarised): from 21 s (20 atoms, 120 k-points) to 12 min (100 atoms, 66 k-points, cell with vacuum) on 16 vCPUs, summing to 62 min.", "r²SCAN single point with band energies, 5 runs (spin-polarised): from 13 s (20 atoms, 81 k-points, bands at 1 k-point) to 8.3 min (100 atoms, 66 k-points, bands at 18 k-points, cell with vacuum) on 16 vCPUs, summing to 23 min.", "r²SCAN single point with band energies (20 atoms, 24 k-points, bands at 1 k-point, spin-polarised): 25 s on 4 vCPUs (AMD EPYC).", "HSE06 single point with band energies (20 atoms, 24 k-points, bands at 3 k-points, spin-polarised): 56 s on 16 vCPUs (AMD EPYC).", "HSE06 single point, 5 runs (spin-polarised, cell with vacuum): from 4.6 min (60 atoms, 6 k-points) to 17 min (80 atoms, 6 k-points) on 16 vCPUs, summing to 50 min.", "Together these used 54 vCPU-hours.", "These runs were for 5 cuts of its faces together."]}}